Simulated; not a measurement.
{"formula": "Cu2GeTe3", "space_group": "Imm2", "property": "phonon-limited electrical resistivity", "method": {"name": "Harmonic phonons and their coupling to the electrons by linear response in PBEsol, with spin–orbit coupling, and then the Boltzmann equation, whose result our own script scales to the converged plasma energy", "program": "dft", "known_error": "In our tests on 16 heavy metals it gave 0.6 to 1.3 times the measured resistivities, and typically 0.85 times."}, "notes": ["The mesh of phonons stands for a supercell 13 Å wide. The electrons' smearing of 0.4 eV, with which the phonons were calculated, can hide a weak charge-density wave. For the sums over the Fermi surface, the phonons and their coupling were interpolated onto a much denser mesh.", "The resistivity that is given without an axis is the inverse of the conductivity's mean over directions, the mean free path is a mean too, and the plasma energy a root mean square.", "In our tests on 19 superconductors, which were without spin–orbit coupling, λ in PBEsol missed the value inferred from experiment by a factor of 1.4 on average.", "It's in PBEsol since the DFT code's linear response in r²SCAN doesn't take spin–orbit coupling.", "The remaining notes are on the crystal's structure and ground state.", "r²SCAN+rVV10 puts Cu's and Ag's filled d levels too high, so such a compound's gap is typically 0.6 to 1.1 eV too narrow, and can close."], "caution": "Some of these results are doubtful; see the notes after them.", "structure": {"cell": {"a": 4.272, "b": 12.591, "c": 5.883}, "sites": [["Cu", "4d", 0, 0.3326, 0], ["Ge", "2a", 0, 0, 0.0245], ["Te", "2b", 0, 0.5, 0.2434], ["Te", "4d", 0, 0.1729, 0.2673]], "relaxed_in": "r²SCAN+rVV10", "starting_structure": "a calculated one from the Materials Project"}, "values": {"resistivity_300K_microohm_cm": 74, "resistivity_by_axis_300K_microohm_cm": {"a": 58, "b": 87, "c": 88}, "resistivity_rise_300K_percent_per_K": 0.35, "resistivity_77K_microohm_cm": 15, "resistivity_of_8nm_wire_along_best_of_three_axes_300K_microohm_cm": 140, "current_weighted_mean_free_path_300K_nm": 13, "drude_lifetime_300K_fs": 29, "electronic_thermal_conductivity_by_wiedemann_franz_300K_W_per_m_K": 9.8, "plasma_energy_eV": 1.5, "plasma_energy_by_axis_eV": {"a": 1.7, "b": 1.4, "c": 1.4}, "root_mean_square_fermi_speed_1e6_m_per_s": 0.39, "states_of_both_spins_at_fermi_level_per_eV_per_atom": 0.15, "electron_phonon_coupling_lambda": 0.15, "transport_electron_phonon_coupling": 0.15, "phonon_energy_below_which_half_of_the_transport_coupling_lies_meV": 7.2, "phonon_energy_below_which_half_of_the_resistivity_at_77K_lies_meV": 6.5}, "measured": ["Measured on Cu2GeTe3 (phase not stated): resistivity 714.3 μΩ cm (298 K, conductivity, metallic).", "Measured on Cu2GeTe3 (phase not stated): resistivity 256.4 μΩ cm (298 K, conductivity, metallic).", "Measured on Cu2GeTe3 (phase not stated): resistivity 714.3 μΩ cm (298 K, conductivity, metallic compound).", "Measured on Cu2GeTe3 (phase not stated): resistivity 256.4 μΩ cm (conductivity, metallic conduction).", "Measured on Cu2GeTe3 (phase not stated): resistivity 256.4 μΩ cm (298 K, conductivity, metallic compound)."], "ground_state": {"method": "r²SCAN+rVV10", "program": "dft", "energy_above_hull_meV_per_atom": 15, "magnetic_order": "none"}, "notes_on_the_results": {"notes": ["The values aren't for the structure given, but for the one to which it relaxes again in PBEsol without dispersion forces or spin–orbit coupling, where its volume is 0.7% smaller.", "In μΩ cm, the resistivity is 1207 times the transport coupling, λ_tr, over the square of the plasma energy in eV, times 0.98 for how fully 300 K excites the phonons, and times 0.97 for the rest: the current favours the states that scatter least, and the bands change within kT of the Fermi level. The rise with temperature and the value at 77 K are by Ziman's formula, which at 77 K lay 10 to 80% above the full Boltzmann equation in our tests.", "The wire is a square one along a, the best of three directions at right angles, whose walls scatter every electron diffusely. Wires in other directions may differ: in our two tests on cubic metals, they gave up to 7% more in NiAl, and about twice as much in ReO₃.", "The mean free path isn't scaled to the converged plasma energy, and its convergence with the mesh for the Fermi surface wasn't checked. With an eighth of the points on the mesh for the Fermi surface, the resistivity comes out within 1%, and changes by up to 7% along single directions, and the wire's differs by 24%. That is usually mostly the coarser mesh's own error, and no error bar. The full mesh's density of states is within 3% of the converged one. The phonons' own mesh wasn't refined. The phonons were calculated directly at none of the wavevectors that would double the primitive cell, so an instability there could be missed."]}, "run_times": {"this_property": ["PBEsol single point, 2 runs (6 atoms): 6 s (64 k-points) and 12 s (560 k-points) on 4 vCPUs (AMD EPYC).", "PBEsol relaxation (6 atoms, 243 k-points, 6 steps): 21 s on 4 vCPUs (AMD EPYC).", "PBEsol+SOC DFPT electron–phonon coupling with its ground state, Boltzmann resistivity and Eliashberg equations (6 atoms, 243 k-points, 9-point q-mesh, 4,608-point fine k- and q-mesh): 2.6 h on 60 vCPUs (Intel Xeon).", "Together these used 154 vCPU-hours."]}}